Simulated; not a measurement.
{"formula": "Ni2FeTaO6", "space_group": "R3", "property": "band gap and magnetic moments under pressure", "method": {"name": "r²SCAN+U (U = 2.4 eV on Ni and 2.5 eV on Fe), from cells of slightly less and more volume with the shape and atoms relaxed, at 0 K", "program": "dft", "known_error": "In our tests of r²SCAN on nine mostly stiff crystals without moments, the gap's dE/d ln V was on average 1.0 eV from the measured one and its dE/dP 7 meV per GPa, though a soft crystal's error per GPa can be many times that, and those tests say nothing of a magnet's slopes."}, "notes": ["The slopes leave out spin–orbit coupling, which can change them.", "The remaining notes are on the crystal's structure and ground state.", "In our tests on oxides, the gap in r²SCAN with a U missed measured ones by 0.5 eV on average, and was about as often too wide as too narrow.", "r²SCAN+U can choose the wrong magnetic order, or give one to a crystal that really has none."], "caution": "Some of these results are doubtful; see the notes after them.", "structure": {"cell": {"a": 5.096, "c": 13.963}, "sites": [["Ni", "3a", 0, 0, 0], ["Ni", "3a", 0, 0, 0.4995], ["Fe", "3a", 0, 0, 0.7064], ["Ta", "3a", 0, 0, 0.2026], ["O", "9b", 0.032, 0.347, 0.2675], ["O", "9b", 0.0367, 0.6797, 0.769]], "relaxed_in": "r²SCAN+U (U = 2.4 eV on Ni and 2.5 eV on Fe)", "starting_structure": "a calculated one from the Alexandria database"}, "values": {"gap_slope_with_pressure_meV_per_GPa": -1.6, "gap_slope_with_log_volume_eV": 0.33, "least_direct_gap_slope_with_log_volume_eV": 0.25, "log_moment_slope_with_log_volume": 0.08, "hydrostatic_bulk_modulus_GPa": 200}, "ground_state": {"method": "r²SCAN+U", "program": "dft", "energy_above_hull_meV_per_atom": 32, "band_gap_eV": 2.61, "band_gap_with_spin_orbit_eV": 2.58, "magnetic_order": "antiferromagnetic"}, "notes_on_the_results": {"notes": ["With 2% less and more volume (steps of 0.02 in ln V), and the shape and atoms relaxed, in the same magnetic order, the pressure changes by +4.19 and −3.80 GPa, which is a bulk modulus of 200 GPa. Each 1% of volume changes a by 0.31% and c by 0.38%.", "The r²SCAN+U gap changes by −8 meV when squeezed and by +5 meV when stretched, so dE/d ln V is 0.33 eV and dE/dP is −1.6 meV per GPa.", "The least direct gap changes by −7 meV when squeezed and by +3 meV when stretched, so its dE/d ln V is 0.25 eV and its dE/dP is −1.3 meV per GPa. The two sides differ, so that slope is rough.", "The integral of the spin density's size, which is 0.86 μB per atom, changes by −0.17% when squeezed and by +0.17% when stretched, so d ln m/d ln V is 0.08.", "A slope of under 1 eV in the volume is within the method's error, so even its sign is unsure."]}, "run_times": {"this_property": ["r²SCAN+U relaxation in a fixed cell, 5 runs (20 atoms, 242 k-points, spin-polarised): from 24 s (2 steps) to 51 s (5 steps) on 16 vCPUs (AMD EPYC), summing to 3.1 min.", "r²SCAN+U single point with band energies, 3 runs (20 atoms, 242 k-points, bands at 36 k-points, spin-polarised): 20 to 28 s each on 16 vCPUs (AMD EPYC), summing to 73 s.", "Together these used 70 vCPU-minutes."]}}